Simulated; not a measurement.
{"material": "amorphous SiO₂/largely crystalline HfO₂ with an oxide layer of 75% C and 25% Al", "family": "dipole layers between amorphous silica and largely crystalline hafnia", "design": {"dopant": "C", "codopant": "Al", "share": 25}, "added_cations_1e14_per_cm2": {"Al": 1.81, "C": 5.44}, "method": "Learned potentials made this structure. NEP89 quenched the two films, and PET-MAD relaxed them, and then, with every mass set to 25 u, melted the middle of the stack at 5000 K, held it at 3200 K for 4.5 ps, cooled it to 1400 K in 9 ps and then to 100 K, and relaxed it. r²SCAN at 500 eV (PAW, Γ point, dipole correction) then relaxed it for up to 12 steps, towards 0.12 eV/Å. Atoms tagged 0 stayed where the potentials put them, and those tagged 2 moved as one body. The undoped stacks' and crystalline oxides' values were calculated beforehand in the DFT code, with the same PAW files. A threshold shift is the vacuum step of a blank, which is the same stack with a layer of HfO₂, less this stack's. In trials with C alone, no chain of bonds joined the silica to the hafnia in 12 of 16 cells. The shift of such a cell is that of two separate faces with the oxide between them, and not of a bonded gate stack. About half of the carbon was free CO₂.", "check_against_measurements": "This method missed its check: for six elements, differences between mean shifts were 0.32 V off, where 0.25 was allowed and predicting no change gives 0.44. That supports a large change's direction, and not its size. The other quantities are unchecked. Measured with Al alone, in other stacks: +40 mV for each 10¹⁴/cm² (Suarez-Segovia et al., IEEE Electron Device Letters), and +0.12 V for 0.56 nm of its oxide (Zheng et al., IEEE Transactions on Electron Devices, 2022). No measured shift was compared for C.", "limits": "There is no silicon channel, gate metal or fixed charge, and the layer was put at the interface by hand. The potentials have no explicit long-range electrostatics. PET-MAD's energies favour large dipoles more than r²SCAN's do, so it probably exaggerates differences between layers. The slab's free faces can set its gap. The melt's height is fixed by an assumed volume for each oxide, which the added thickness mostly repeats.", "note": "This is one small glass. Its step scatters from glass to glass by 0.6 to 1.2 V, depending on the layer, so only the mean of many is a prediction. A state's shares are as the DFT code divides it among the atoms, and another division would give other shares.", "zero_of_the_shifts": "The blank only adds HfO₂ to HfO₂, which should shift nothing, yet its vacuum step lies 0.26 ± 0.05 V from that of the stack with no layer, for an unknown cause. So the zero of these shifts is unsure by about that much, and those from the blank were mostly more negative than the measured ones.", "threshold_shift_of_all_cells_V": {"mean": -0.354, "standard_error": 0.119, "cells": 121, "mean_from_the_stack_with_no_layer": -0.088}, "r2SCAN": {"vacuum_step_hafnia_less_silica_eV": -1.011, "slab_gap_eV": 3.974, "highest_filled_state_shares": {"Si": 0.0, "O": 0.93, "Hf": 0.07, "C": 0.0, "Al": 0.0}, "lowest_empty_state_shares": {"Si": 0.06, "O": 0.45, "Hf": 0.0, "C": 0.49, "Al": 0.0}, "threshold_shift_V": -0.362, "largest_force_left_eV_per_angstrom": 0.44, "dopants": {"Al": {"effective_coordination_number": 4.39, "oxygen_bond_angstrom": 1.824, "share_of_its_oxygens_on_Si": 0.44, "share_of_its_oxygens_on_Hf": 0.44}, "C": {"effective_coordination_number": 2.45, "oxygen_bond_angstrom": 1.22, "share_of_its_oxygens_on_Si": 0.4, "share_of_its_oxygens_on_Hf": 0.2}}, "Si_O_Si_bridges": 43, "oxygens_on_one_Si": 11, "O_O_bonds": 0}, "structure_from_the_learned_potentials": {"cell_angstrom": [10.5, 10.5, 30.0], "elements": "Si Si Si O Si O Si O O O O Si Si Si Si O O Si O Si Si O O Si O Si O O Si O O Si O Si O Si Si O Si Si Si O O O O O O O O Si O O O O Si O O O O O O O O O O O O O O O O O O Hf Hf O O O O O O O O O Hf O O O O O O O O Hf O O O Hf O Hf O O Hf O Hf Hf Hf O O O Hf O O Hf Hf O O Hf O O Hf Hf O O O Hf Hf O O Hf Hf O Hf O O O O Hf Hf O O Hf O O C O O O C Al O O C O C C O O O O O O Al O O O C", "tags": "10111100011101110101110110100110100001000111000001010100100100000101011121111211211122212221211122121122112222222211222211212111121121211212122111111111111111111111111", "positions_angstrom": [[2.964, 7.378, 11.393], [4.583, 10.281, 6.332], [5.888, 7.125, 11.528], [9.074, 10.011, 12.284], [8.586, 8.503, 11.94], [8.303, 3.962, 10.318], [7.96, 3.932, 8.718], [3.571, 0.845, 5.575], [2.392, 4.998, 7.837], [2.231, 5.291, 14.964], [6.008, 6.776, 9.949], [6.023, 4.299, 12.879], [2.43, 1.911, 6.092], [1.81, 4.316, 16.243], [4.6, 2.498, 10.864], [2.865, 0.438, 9.844], [4.439, 0.126, 7.935], [1.64, 5.268, 13.463], [9.932, 1.533, 7.591], [8.732, 3.852, 11.854], [9.021, 0.976, 11.523], [4.46, 7.797, 11.821], [4.771, 2.489, 9.113], [1.66, 10.144, 10.571], [3.161, 2.462, 11.539], [3.667, 1.329, 8.737], [3.093, 6.546, 9.986], [2.744, 3.464, 5.663], [8.448, 7.494, 6.889], [7.038, 8.164, 12.036], [0.733, 3.249, 15.517], [3.612, 7.319, 6.62], [2.296, 6.412, 12.532], [7.721, 10.218, 6.151], [0.664, 5.128, 5.971], [2.115, 6.365, 8.668], [6.062, 6.389, 8.358], [1.356, 3.898, 12.745], [2.249, 4.91, 6.212], [8.604, 1.15, 8.445], [9.87, 1.815, 5.987], [5.493, 3.675, 11.467], [0.634, 9.424, 9.491], [9.306, 7.939, 10.656], [9.361, 3.34, 5.65], [0.924, 1.578, 5.522], [7.606, 2.42, 8.26], [9.434, 7.773, 8.167], [8.337, 8.736, 5.849], [10.34, 8.006, 9.427], [4.711, 6.505, 7.498], [5.322, 3.817, 14.228], [7.852, 10.403, 7.764], [0.951, 0.741, 11.568], [9.651, 4.77, 6.393], [9.295, 4.494, 7.966], [0.704, 6.628, 9.42], [6.132, 10.405, 5.806], [3.072, 6.178, 5.563], [7.377, 1.331, 11.744], [4.128, 8.732, 6.033], [7.008, 7.414, 7.583], [8.808, 6.131, 6.059], [6.715, 4.896, 8.348], [2.352, 7.602, 7.629], [9.257, 7.445, 13.119], [8.712, 0.802, 5.408], [2.158, 8.789, 11.364], [2.51, 1.845, 7.719], [9.169, 0.911, 9.931], [6.014, 5.885, 12.561], [7.61, 3.898, 12.981], [8.714, 1.696, 24.519], [3.313, 6.862, 20.477], [5.912, 1.713, 19.066], [6.758, 10.156, 10.378], [4.534, 10.372, 18.942], [8.684, 3.447, 22.564], [2.058, 8.454, 20.411], [10.334, 8.739, 16.802], [1.03, 8.682, 24.592], [4.565, 8.708, 20.929], [9.895, 1.603, 20.848], [1.704, 10.409, 18.928], [4.838, 5.184, 23.049], [8.718, 8.689, 24.528], [8.681, 10.436, 22.572], [2.095, 5.198, 20.041], [5.958, 3.438, 22.752], [3.468, 1.689, 24.531], [8.687, 6.947, 22.563], [5.243, 1.02, 11.281], [0.714, 6.941, 22.763], [8.357, 10.455, 20.469], [10.142, 3.47, 19.003], [9.9, 5.174, 20.878], [3.47, 8.68, 24.519], [7.428, 6.938, 24.145], [5.778, 1.913, 17.067], [10.094, 5.193, 23.05], [4.6, 5.205, 20.936], [3.127, 3.456, 16.551], [7.423, 3.442, 24.145], [3.435, 6.918, 22.571], [8.537, 6.893, 20.419], [3.21, 10.459, 20.346], [10.094, 8.688, 23.062], [3.429, 10.441, 22.574], [3.43, 3.429, 22.565], [3.468, 5.176, 24.525], [10.095, 1.69, 23.057], [1.027, 1.691, 24.587], [1.025, 5.19, 24.583], [7.426, 10.44, 24.153], [5.904, 8.682, 19.307], [0.859, 1.2, 16.377], [0.706, 3.44, 22.766], [2.179, 10.436, 24.162], [6.279, 8.686, 24.576], [0.708, 10.438, 22.779], [8.515, 3.478, 20.409], [5.978, 5.234, 19.041], [6.273, 5.189, 24.574], [1.16, 5.066, 17.473], [8.715, 5.197, 24.516], [0.429, 1.56, 19.083], [3.35, 3.507, 20.459], [7.354, 1.717, 20.665], [2.054, 1.996, 20.173], [2.178, 6.932, 24.156], [0.47, 8.763, 19.202], [10.187, 6.852, 19.038], [4.838, 1.69, 23.055], [7.008, 10.398, 18.924], [6.276, 1.695, 24.578], [4.533, 1.673, 20.867], [7.386, 5.219, 20.642], [4.846, 8.684, 23.052], [5.07, 3.515, 16.232], [5.953, 10.439, 22.768], [5.816, 5.075, 17.064], [2.178, 3.436, 24.154], [5.96, 6.934, 22.754], [7.165, 7.026, 18.875], [6.475, 0.598, 11.072], [9.584, 2.455, 12.081], [9.698, 10.408, 18.894], [5.802, 8.78, 16.9], [5.647, 9.481, 15.978], [0.459, 5.152, 19.158], [0.096, 5.932, 13.874], [4.596, 6.969, 18.985], [9.458, 9.153, 16.155], [8.594, 9.527, 15.497], [9.73, 6.257, 13.004], [2.603, 7.98, 16.642], [7.323, 8.664, 20.774], [4.6, 3.5, 18.963], [1.431, 1.54, 14.223], [9.392, 5.447, 12.057], [2.14, 7.806, 17.696], [7.159, 3.453, 18.908], [1.673, 2.178, 12.472], [5.485, 10.132, 15.048], [9.858, 8.736, 20.883], [3.069, 8.156, 15.608], [1.025, 1.941, 15.389]]}, "structure_after_r2SCAN": {"cell_angstrom": [10.5, 10.5, 30.0], "elements": "Si Si Si O Si O Si O O O O Si Si Si Si O O Si O Si Si O O Si O Si O O Si O O Si O Si O Si Si O Si Si Si O O O O O O O O Si O O O O Si O O O O O O O O O O O O O O O O O O Hf Hf O O O O O O O O O Hf O O O O O O O O Hf O O O Hf O Hf O O Hf O Hf Hf Hf O O O Hf O O Hf Hf O O Hf O O Hf Hf O O O Hf Hf O O Hf Hf O Hf O O O O Hf Hf O O Hf O O C O O O C Al O O C O C C O O O O O O Al O O O C", "tags": "10111100011101110101110110100110100001000111000001010100100100000101011121111211211122212221211122121122112222222211222211212111121121211212122111111111111111111111111", "positions_angstrom": [[3.041, 7.515, 11.292], [4.583, 10.281, 6.332], [5.949, 7.202, 11.498], [9.238, 9.977, 12.256], [8.686, 8.491, 11.965], [8.367, 3.974, 10.294], [7.96, 3.932, 8.718], [3.571, 0.845, 5.575], [2.392, 4.998, 7.837], [2.679, 5.182, 14.496], [6.05, 6.81, 9.932], [6.059, 4.358, 12.723], [2.43, 1.911, 6.092], [2.312, 4.299, 15.827], [4.679, 2.55, 10.828], [2.852, 0.455, 9.835], [4.439, 0.126, 7.935], [1.774, 5.309, 13.189], [9.932, 1.533, 7.591], [8.811, 3.863, 11.823], [9.305, 0.963, 11.496], [4.529, 7.921, 11.741], [4.771, 2.489, 9.113], [1.623, 10.156, 10.478], [3.21, 2.45, 11.438], [3.667, 1.329, 8.737], [3.151, 6.656, 9.907], [2.744, 3.464, 5.663], [8.448, 7.494, 6.889], [7.125, 8.205, 12.014], [1.063, 3.33, 15.226], [3.612, 7.319, 6.62], [2.305, 6.551, 12.348], [7.721, 10.218, 6.151], [0.664, 5.128, 5.971], [2.115, 6.365, 8.668], [6.062, 6.389, 8.358], [1.385, 4.021, 12.379], [2.249, 4.91, 6.212], [8.604, 1.15, 8.445], [9.87, 1.815, 5.987], [5.506, 3.844, 11.274], [0.636, 9.386, 9.425], [9.378, 7.878, 10.685], [9.361, 3.34, 5.65], [0.924, 1.578, 5.522], [7.606, 2.42, 8.26], [9.434, 7.773, 8.167], [8.337, 8.736, 5.849], [10.347, 7.963, 9.419], [4.711, 6.505, 7.498], [5.296, 3.744, 13.959], [7.852, 10.403, 7.764], [0.808, 0.8, 11.39], [9.651, 4.77, 6.393], [9.295, 4.494, 7.966], [0.71, 6.586, 9.421], [6.132, 10.405, 5.806], [3.072, 6.178, 5.563], [7.618, 1.339, 11.78], [4.128, 8.732, 6.033], [7.008, 7.414, 7.583], [8.808, 6.131, 6.059], [6.715, 4.896, 8.348], [2.352, 7.602, 7.629], [9.346, 7.436, 13.159], [8.712, 0.802, 5.408], [2.19, 8.898, 11.333], [2.51, 1.845, 7.719], [9.22, 0.907, 9.893], [6.047, 5.964, 12.53], [7.627, 3.915, 12.875], [9.582, 1.662, 23.793], [4.168, 6.83, 19.764], [6.747, 1.632, 18.39], [6.816, 10.256, 10.396], [5.351, 10.309, 18.235], [9.552, 3.412, 21.839], [2.91, 8.405, 19.664], [11.107, 8.734, 16.092], [1.897, 8.648, 23.866], [5.416, 8.656, 20.208], [10.727, 1.556, 20.137], [2.538, 10.38, 18.22], [5.706, 5.15, 22.323], [9.585, 8.654, 23.802], [9.549, 10.401, 21.847], [2.927, 5.162, 19.407], [6.826, 3.403, 22.026], [4.336, 1.654, 23.805], [9.555, 6.912, 21.837], [5.442, 1.198, 11.389], [1.582, 6.906, 22.037], [9.21, 10.419, 19.765], [10.975, 3.448, 18.347], [10.747, 5.151, 20.194], [4.338, 8.645, 23.793], [8.296, 6.903, 23.419], [6.457, 1.796, 16.411], [10.962, 5.158, 22.324], [5.47, 5.155, 20.183], [3.479, 3.286, 16.205], [8.29, 3.407, 23.419], [4.303, 6.883, 21.845], [9.345, 6.886, 19.716], [4.036, 10.422, 19.629], [10.962, 8.653, 22.336], [4.296, 10.407, 21.848], [4.297, 3.394, 21.839], [4.336, 5.141, 23.799], [10.962, 1.655, 22.331], [1.895, 1.656, 23.861], [1.892, 5.156, 23.857], [8.293, 10.405, 23.427], [6.731, 8.646, 18.583], [1.222, 1.293, 16.091], [1.574, 3.405, 22.04], [3.047, 10.401, 23.436], [7.146, 8.651, 23.851], [1.575, 10.403, 22.053], [9.343, 3.419, 19.696], [6.818, 5.222, 18.32], [7.141, 5.154, 23.848], [1.832, 5.26, 16.957], [9.582, 5.162, 23.79], [1.265, 1.527, 18.346], [4.164, 3.471, 19.747], [8.194, 1.67, 19.974], [2.9, 1.956, 19.46], [3.045, 6.897, 23.43], [1.301, 8.738, 18.498], [10.962, 6.867, 18.397], [5.705, 1.655, 22.329], [7.841, 10.362, 18.214], [7.143, 1.66, 23.852], [5.387, 1.651, 20.129], [8.25, 5.183, 19.907], [5.714, 8.649, 22.326], [5.496, 3.408, 15.945], [6.821, 10.404, 22.042], [6.536, 4.988, 16.381], [3.046, 3.401, 23.428], [6.828, 6.9, 22.028], [7.98, 6.991, 18.142], [6.655, 0.702, 11.132], [9.738, 2.518, 12.053], [10.524, 10.364, 18.185], [6.597, 8.802, 16.151], [6.46, 9.526, 15.241], [1.239, 5.16, 18.62], [0.287, 5.942, 13.806], [5.413, 6.948, 18.246], [10.213, 9.367, 15.667], [9.325, 9.94, 15.207], [9.842, 6.255, 13.012], [3.443, 7.984, 15.862], [8.155, 8.627, 20.047], [5.356, 3.46, 18.177], [1.502, 1.583, 13.904], [9.442, 5.455, 12.09], [2.961, 7.835, 16.912], [7.95, 3.393, 18.214], [1.643, 2.295, 12.22], [6.324, 10.173, 14.301], [10.709, 8.739, 20.186], [3.926, 8.138, 14.827], [1.275, 2.034, 15.083]]}, "run_times": ["melt and quench of 2 cells with the learned potential PET-MAD, 64 runs (167 atoms): 2,160 to 5,905 s each on 4 vCPUs (AMD EPYC, Intel Xeon).", "r²SCAN relaxation, 125 runs (167 atoms): 148 to 845 s each on 16 vCPUs (AMD EPYC, Intel Xeon).", "HSE06 single point, 4 runs (167 atoms): 375 to 515 s each on 16 vCPUs (AMD EPYC)."]}